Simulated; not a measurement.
{"formula": "CuGaGeS4", "space_group": "I-4", "property": "piezoelectric response", "method": {"name": "r²SCAN, from the Berry phases and stresses of strained cells, the Born charges and the vibrations at Γ, at 0 K", "program": "dft", "known_error": "In our tests of r²SCAN on three crystals like wurtzite, d₃₃ was 2 to 20% from the measured one, and a soft crystal's coefficients, or those whose electrons' and atoms' parts largely cancel, can be much further off."}, "notes": ["The coefficients are the independent ones of one domain, in Voigt's notation, with x along a and y in the plane of a and b. e is for a held strain, and d for a free crystal. Both change sign in the inverted crystal.", "The remaining notes are on the crystal's structure and ground state.", "r²SCAN puts Cu's and Ag's filled d levels too high, so such a compound's gap is typically 0.6 to 1.1 eV too narrow, and can close."], "caution": "Some of these results are doubtful; see the notes after them.", "values": {"largest_longitudinal_e_C_per_m2": 0.14, "largest_longitudinal_d_pC_per_N": 1.5, "largest_shear_d_pC_per_N": 2.7, "size_of_hydrostatic_d_pC_per_N": 0.0, "largest_longitudinal_g_mV_m_per_N": 17.9, "largest_thickness_coupling_k2_percent": 0.2, "largest_shear_thickness_coupling_k2_percent": 0.4, "largest_clamped_film_e31f_C_per_m2": 0.13, "largest_harvesting_figure_GPa": 0.2, "e_C_per_m2": {"e14": 0.09, "e15": 0.08, "e31": 0.01, "e36": 0.12}, "d_pC_per_N": {"d14": 2.1, "d15": 1.8, "d31": 0.2, "d36": 2.6}, "elastic_constants_GPa": {"C11": 78.9, "C12": 35.7, "C13": 39.7, "C33": 85.0, "C44": 44.3, "C66": 47.6, "C16": 0.9}}, "structure": {"cell": {"a": 5.246, "c": 10.254}, "sites": [["Cu", "2a", 0, 0, 0], ["Ga", "2c", 0, 0.5, 0.25], ["Ge", "2b", 0, 0, 0.5], ["S", "8g", 0.2367, 0.2533, 0.6278]], "relaxed_in": "r²SCAN", "starting_structure": "a calculated one, made by putting other elements into a structure from the Materials Project or the Crystallography Open Database and relaxing it with the learned potential PET-OMat"}, "ground_state": {"method": "r²SCAN", "program": "dft", "energy_above_hull_meV_per_atom": 2, "magnetic_order": "none"}, "notes_on_the_results": {"notes": ["The longitudinal e is largest in size along (x, y, z) = (0.70, 0.41, 0.58), at +0.14 C/m². Of that, −0.50 comes from the electrons with the atoms held, and +0.64 from the atoms' shifts.", "A plate's most nearly longitudinal thickness vibration has a coupling k² of up to 0.2%, with the plate's normal along (x, y, z) = (0.75, 0.37, 0.55). Along it, the static permittivity with the cell held is 9.5, and the stiffness against stretching is 109 GPa. A shear thickness vibration's k² is up to 0.4%, with the normal along (x, y, z) = (0.91, 0.42, 0.00). Its motion is along (x, y, z) = (0.00, 0.00, 1.00), with an e of 0.12 C/m² in size and a stiffness at zero field of 44.3 GPa. The static permittivity along that normal is 9.2.", "In a film that its substrate holds in the plane, the transverse coefficient e₃₁,f, which is the charge on its faces for a stretch in the plane, is up to 0.13 C/m² in size, with the film's normal along (x, y, z) = (0.69, 0.52, 0.51). With that normal, e₃₁,f is −0.13 C/m² for a stretch along (x, y, z) = (0.71, −0.35, −0.61), against −0.06 for one across that. Of the −0.13, +0.36 comes from the electrons with the atoms held, and −0.49 from the atoms' shifts. The harvesting figure e₃₁,f²/ε is up to 0.20 GPa, with the normal along (x, y, z) = (0.69, 0.53, 0.49), where the film's relative permittivity is 9.5.", "In size, the largest longitudinal d is 1.5 pC/N, along (x, y, z) = (0.71, 0.40, 0.58). The largest voltage coefficient g of a plate with electrodes on its faces, which is d over the free crystal's permittivity, both along its normal, is 17.9 mV m/N, along (x, y, z) = (0.72, 0.41, 0.56). The largest shear coefficient of any cut is 2.7 pC/N in size, with the field along (x, y, z) = (0.35, 0.94, 0.00), and the shear in the plane normal to the field. The crystal isn't polar, so an equal pressure on all sides gives no polarisation.", "The electrons' and the atoms' parts largely cancel, so e and the figures that follow from it are rough."]}, "run_times": {"this_property": ["r²SCAN DFPT Γ-point phonons, permittivity and Born charges with their ground state (7 atoms, 5×5×5 k-mesh, further k-points of its own for the field's response): 20 s on 16 vCPUs (AMD EPYC).", "r²SCAN single point with Berry-phase polarisation, 3 runs (7 atoms, 7×7×7 k-mesh): 15 to 25 s each on 4 vCPUs (Intel Xeon), summing to 65 s.", "r²SCAN single point with Berry-phase polarisation, 2 runs (7 atoms, 7×7×7 k-mesh): 8 to 11 s each on 16 vCPUs (AMD EPYC).", "Together these used 15 vCPU-minutes."]}}